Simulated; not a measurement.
{"formula": "PaI3Br", "space_group": "C2/m", "property": "relaxed structure and formation energy", "method": {"name": "r²SCAN+rVV10", "program": "dft", "known_error": "On compounds of Pa to Cm in our tests, with or without rVV10, it missed over 50 measured formation enthalpies by 0.07 to 0.08 eV per atom and 147 volumes by 2.2% on average. Its competing phases and elements may have used any of our builds. Put on one zero, their energies agreed within 0.13 meV per atom in nine of ten, but about one magnetic run in fifty ended in another state."}, "notes": ["The values with spin–orbit coupling rest on a further run, with no atom moved and the spins started along c. All the others leave it out. With Pa to Cm we haven't tested the coupling's effect on the formation energy against measurement, and it can differ much between functionals and between programs.", "The hull is built from a list of measured and predicted phases of these elements, in the same method. Most of those were relaxed by a learned potential and then loosely by DFT, which in a few left the potential's cell as it was.", "In our tests the cohesive energies of Th to Cm missed by up to 1 eV per atom.", "A label such as I1 counts that element's sites, in the structure's order.", "Our list of phases has no other structure of this formula, so none was compared.", "Few compounds of Pa have been made, so a missing competing phase is likelier than usual.", "A partly filled 5f shell has several states in r²SCAN, and a calculation can end in one that is up to 0.1 eV per atom above the lowest, with another gap and another ranking of the magnetic orders. An order of the 5f electrons can distort a crystal far more here than it really does: in our tests it strained a cubic one by 3.5%.", "The moments on protactinium are the spins alone, without the orbital moment, which opposes the spin and is usually as large or larger. The real moments on protactinium, and their order, may be quite different, or they may vanish.", "Protactinium has no stable isotope, so this crystal is radioactive.", "Its gap is called direct or indirect in the zone of the magnetic cell, which is twice as large as the crystal's primitive cell and folds its bands. r²SCAN puts the filled 5f levels of protactinium too high and the empty ones too low, so the real gap may be much wider than r²SCAN's, as it was by 1.5 to 2 eV in our tests of three dioxides.", "With spin–orbit coupling a gap in r²SCAN+rVV10 is usually too narrow, so it needn't be nearer the real one than the gap without.", "r²SCAN+rVV10 can choose the wrong magnetic order, or give one to a crystal that really has none."], "caution": "Some of these results are doubtful; see the notes after them.", "structure": {"cell": {"a": 13.63, "b": 8.849, "c": 9.77, "beta": 133.15}, "sites": [["Pa", "4e", 0.25, 0.25, 0], ["I", "4i", 0.2172, 0, 0.1882], ["I", "8j", 0.042, 0.2524, 0.3182], ["Br", "4i", 0.2747, 0, 0.8339]], "relaxed_in": "r²SCAN+rVV10", "before_relaxation": {"source": "a calculated one from the Alexandria database", "space_group": "Imma", "cell": {"a": 8.779, "b": 10.54, "c": 11.044}, "sites": [["Pa", "4c", 0.25, 0.25, 0.25], ["I", "4e", 0, 0.25, 0.0504], ["I", "8g", 0.25, 0.5282, 0.25], ["Br", "4e", 0, 0.25, 0.4206]]}}, "values": {"formation_energy_eV_per_atom": -1.216, "energy_above_hull_meV_per_atom": 47, "cohesive_energy_eV_per_atom": 3.76, "band_gap_eV": 0.87, "gap_is_direct": true, "least_direct_gap_eV": 0.87, "density_g_per_cm3": 5.34, "volume_Å3_per_atom": 42.98, "magnetic_order": "antiferromagnetic", "kind_of_order_is_decided_in_this_method": true, "net_moment_μB_per_formula_unit": 0.0, "formation_energy_with_spin_orbit_eV_per_atom": -1.205, "band_gap_with_spin_orbit_eV": 0.72, "dimensions_of_bonding": 1, "is_polar": false, "nearest_neighbours_Å": {"Pa–Br": 2.9, "Pa–I": 2.93}, "neighbours": {"Pa": "2 Br at 2.90 Å and 4 I (2 at 2.93 and 2 at 3.10 Å) [PaBr₂I₄ octahedron, angles 85 to 95°]", "I1": "2 Pa at 3.10 Å (91° apart)", "I2": "1 Pa at 2.93 Å", "Br": "2 Pa at 2.90 Å (100° apart)"}, "lowest_mixture_of_other_formulas": [{"formula": "PaI4", "space_group": "P2_1/c", "share_of_atoms": 0.75, "formation_energy_eV_per_atom": -1.122, "structure_is_by_analogy": true}, {"formula": "PaBr4", "space_group": "I4_1/a", "share_of_atoms": 0.25, "formation_energy_eV_per_atom": -1.688, "structure_is_by_analogy": true}], "energy_above_that_mixture_meV_per_atom": 47}, "notes_on_the_results": {"notes": ["DFT reaches this structure both by itself and after a learned potential has taken the relaxation's first steps. No distortion of lower symmetry was looked for, except any that an order of spins or orbitals brings, so the crystal may be unstable against one.", "The crystal's relaxation began in space group Imma with 10 atoms in the primitive cell, and didn't keep that symmetry.", "Through its 4 I and 2 Br, Pa shares edges with 2 Pa.", "The strongest bonds, judged by their lengths, form chains, and the shortest contact between those is I–I at 4.06 Å.", "The formation energy is relative to tetragonal Pa, solid I₂ and solid Br₂.", "The PaBr₄ in the mixture lies 4 meV per atom below a measured form, which is in space group I4_1/amd (COD 1527192).", "Spin–orbit coupling changes the gap by at most a third, and on average narrows the direct gaps by under a third of the least one, so the bands are taken not to be inverted by it. Its band edges weren't searched for again with spin–orbit coupling, so its gap with that may be too wide."]}, "run_times": {"relaxation_and_ground_state": ["The learned potential PET-MAD, first guess at the structure, which DFT may not use (10 atoms): 17 s on 4 vCPUs (AMD EPYC).", "r²SCAN+rVV10 single point, 9 runs (10 atoms): from 12 s (3×3×3 k-mesh, light settings) to 48 s (3×3×3 k-mesh, spin-polarised) on 4 vCPUs (Intel Xeon), summing to 5.0 min.", "r²SCAN+rVV10 single point, 14 runs (spin-polarised): from 10 s (20 atoms, 16 k-points, light settings) to 54 s (20 atoms, 24 k-points, light settings) on 16 vCPUs, summing to 6.2 min.", "r²SCAN+rVV10 relaxation, 9 runs (spin-polarised): from 21 s (10 atoms, 96 k-points, 2 steps) to 2.5 min (20 atoms, 24 k-points, 12 steps) on 16 vCPUs (Intel Xeon), summing to 9.6 min.", "r²SCAN+rVV10 single point with band energies, 3 runs (20 atoms, spin-polarised): from 14 s (18 k-points, bands at 9 k-points) to 2.1 min (48 k-points, bands at 42 k-points) on 16 vCPUs, summing to 3.9 min.", "r²SCAN+rVV10+SOC single point with band energies (20 atoms, 18 k-points, bands at 9 k-points): 2.2 min on 16 vCPUs (Intel Xeon).", "Together these used 6.2 vCPU-hours."]}}